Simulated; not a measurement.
{"formula": "BaC2", "space_group": "I4/mmm", "property": "electronic permittivity and Born charges", "method": {"name": "HSE06 perturbation theory, with the ions held, on the structure from r²SCAN", "program": "dft", "known_error": "In our tests of HSE06 on 19 crystals without moments, the electronic permittivity was typically 2% from the measured one, and at worst 35% too low."}, "notes": ["The indices and the reflectance, at normal incidence, hold well below the gap and above the vibrations, and the polarisability is by Clausius and Mossotti's relation. A single permittivity is a mean over directions, and the single index and the reflectance follow from the mean electronic permittivity. The principal indices are listed lowest first, and the birefringence is their spread.", "Tensors have x along a and y in the plane of a and b, and a Born tensor is that of the atom at its site's listed position, with a row for each direction of the field.", "The structure's stability wasn't tested in HSE06.", "The remaining notes are on the crystal's structure and ground state.", "A real form can lie above another if it is made at high pressure or temperature. DFT can also misrank two forms, as r²SCAN puts rutile above anatase, and hcp Co above bcc.", "The gap in r²SCAN is typically 20 to 30% too narrow, by our tests."], "values": {"electronic_permittivity": 3.22, "refractive_index": 1.8, "principal_refractive_indices": [1.755, 1.755, 1.874], "birefringence": 0.119, "reflectance_below_the_gap": 0.081, "electronic_polarisability_Å3_per_formula_unit": 7.06, "electronic_permittivity_tensor": [[3.08, 0, 0], [0, 3.08, 0], [0, 0, 3.51]], "born_charges_e": [{"site": "Ba", "mean": 2.47, "tensor": [[2.49, 0, 0], [0, 2.49, 0], [0, 0, 2.42]]}, {"site": "C", "mean": -1.23, "tensor": [[-1.25, 0, 0], [0, -1.25, 0], [0, 0, -1.21]]}]}, "structure": {"cell": {"a": 4.378, "c": 7.243}, "sites": [["Ba", "2a", 0, 0, 0], ["C", "4e", 0, 0, 0.4134]], "relaxed_in": "r²SCAN", "starting_structure": "a calculated one from the Materials Project"}, "ground_state": {"method": "r²SCAN", "program": "dft", "energy_above_hull_meV_per_atom": 51, "magnetic_order": "none"}, "notes_on_the_results": {"notes": ["The remaining notes are on the crystal's structure and ground state.", "Another structure of this formula, one from the Materials Project in space group C2/c, lies 6 meV per atom below the crystal."]}, "run_times": {"this_property": ["HSE06 single point (3 atoms, 75 k-points): 6 s on 16 vCPUs (AMD EPYC).", "HSE06 DFPT permittivity and Born charges with their ground state (3 atoms, 75 k-points, further k-points of its own for the field's response): 15 s on 16 vCPUs (AMD EPYC).", "Together these used 5.6 vCPU-minutes."]}}